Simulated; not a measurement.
{"material": "amorphous SiO₂/largely crystalline HfO₂ with an oxide layer of 75% Ti and 25% Be", "family": "dipole layers between amorphous silica and largely crystalline hafnia", "design": {"dopant": "Ti", "codopant": "Be", "share": 25}, "added_cations_1e14_per_cm2": {"Be": 1.81, "Ti": 5.44}, "method": "Learned potentials made this structure. NEP89 quenched the two films, and PET-MAD relaxed them, and then, with every mass set to 25 u, melted the middle of the stack at 5000 K, held it at 3200 K for 4.5 ps, cooled it to 1400 K in 9 ps and then to 100 K, and relaxed it. r²SCAN at 500 eV (PAW, Γ point, dipole correction) then relaxed it for up to 12 steps, towards 0.12 eV/Å. Atoms tagged 0 stayed where the potentials put them, and those tagged 2 moved as one body. The undoped stacks' and crystalline oxides' values were calculated beforehand in the DFT code, with the same PAW files. A threshold shift is the vacuum step of a blank, which is the same stack with a layer of HfO₂, less this stack's.", "check_against_measurements": "This method missed its check: for six elements, differences between mean shifts were 0.32 V off, where 0.25 was allowed and predicting no change gives 0.44. That supports a large change's direction, and not its size. The other quantities are unchecked. No measured shift was compared for Be. Measured with Ti alone, in other stacks: about +0.25 V for 1 nm of its oxide (Maeng et al., Applied Physics Letters 96, 082905, 2010).", "limits": "There is no silicon channel, gate metal or fixed charge, and the layer was put at the interface by hand. The potentials have no explicit long-range electrostatics. PET-MAD's energies favour large dipoles more than r²SCAN's do, so it probably exaggerates differences between layers. The slab's free faces can set its gap. The melt's height is fixed by an assumed volume for each oxide, which the added thickness mostly repeats.", "note": "This is one small glass. Its step scatters from glass to glass by 0.6 to 1.2 V, depending on the layer, so only the mean of many is a prediction. A state's shares are as the DFT code divides it among the atoms, and another division would give other shares.", "zero_of_the_shifts": "The blank only adds HfO₂ to HfO₂, which should shift nothing, yet its vacuum step lies 0.26 ± 0.05 V from that of the stack with no layer, for an unknown cause. So the zero of these shifts is unsure by about that much, and those from the blank were mostly more negative than the measured ones. This layer's mean shift is negative from the blank and positive from the stack with no layer, so the calculation doesn't show which way it moves a threshold.", "threshold_shift_of_all_cells_V": {"mean": -0.066, "standard_error": 0.066, "cells": 126, "mean_from_the_stack_with_no_layer": 0.199}, "r2SCAN": {"vacuum_step_hafnia_less_silica_eV": -2.204, "slab_gap_eV": 2.989, "highest_filled_state_shares": {"O": 0.96, "Si": 0.04, "Hf": 0.0, "Be": 0.0, "Ti": 0.0}, "lowest_empty_state_shares": {"O": 0.19, "Si": 0.0, "Hf": 0.02, "Be": 0.0, "Ti": 0.79}, "threshold_shift_V": 0.577, "largest_force_left_eV_per_angstrom": 0.096, "dopants": {"Be": {"effective_coordination_number": 2.94, "oxygen_bond_angstrom": 1.523, "share_of_its_oxygens_on_Si": 0.5, "share_of_its_oxygens_on_Hf": 0.5}, "Ti": {"effective_coordination_number": 4.49, "oxygen_bond_angstrom": 1.877, "share_of_its_oxygens_on_Si": 0.36, "share_of_its_oxygens_on_Hf": 0.56}}, "Si_O_Si_bridges": 39, "oxygens_on_one_Si": 18, "O_O_bonds": 0}, "structure_from_the_learned_potentials": {"cell_angstrom": [10.5, 10.5, 29.0], "elements": "O O O Si O Si Si Si O O O O O O Si O Si Si O O O O O O Si O Si O O Si Si Si O Si O O O Si Si O O O O O O O O Si O O O Si O Si O O O O O O Si O Si O Si O Si O Si O Si O O O O O O O Hf O O O O O O Hf Hf Hf O Hf O Hf O O Hf O O O O O O O O O O Hf O O Hf O O O O Hf O Hf Hf O O O O Hf O Hf O O Hf O O O Hf Hf O O Hf Hf Hf Hf O Hf Hf O O Hf O Be O O O O O Ti Ti O Ti Ti O O Be O O Ti O Ti O O", "tags": "1010001111111110011110001100010101011111001110111010111000000010011100001121121121221222111112221212112112221122111122222121122111112122222122211111111111111111111111", "positions_angstrom": [[6.584, 7.134, 11.536], [4.009, 0.845, 5.882], [3.045, 2.778, 17.971], [4.506, 9.771, 5.996], [3.148, 3.468, 6.349], [2.521, 4.906, 6.945], [3.412, 4.971, 9.916], [8.085, 2.184, 9.66], [7.007, 10.075, 12.178], [9.789, 5.811, 10.514], [10.394, 4.049, 13.087], [0.277, 0.19, 16.085], [4.608, 5.838, 10.568], [8.424, 9.447, 15.101], [8.043, 2.635, 16.285], [4.399, 2.02, 8.242], [7.486, 9.611, 6.188], [4.976, 2.345, 9.707], [6.327, 2.038, 12.913], [5.008, 1.216, 10.859], [9.378, 3.458, 15.817], [7.993, 0.663, 6.046], [10.472, 0.589, 6.431], [8.596, 8.468, 5.774], [7.65, 9.89, 10.688], [7.235, 5.464, 9.73], [9.773, 7.464, 6.329], [3.448, 8.718, 5.285], [9.188, 4.302, 8.459], [5.759, 0.685, 12.211], [3.411, 1.947, 6.944], [8.713, 4.819, 9.899], [0.634, 7.739, 5.44], [5.918, 3.199, 13.974], [2.069, 1.305, 7.602], [4.605, 10.323, 12.935], [0.707, 6.589, 12.536], [9.78, 10.343, 14.79], [0.734, 6.427, 10.952], [8.246, 0.862, 10.524], [2.666, 6.396, 6.237], [0.243, 10.16, 8.827], [0.128, 9.105, 14.118], [1.977, 5.45, 10.498], [4.372, 2.936, 14.329], [9.349, 5.873, 6.257], [6.22, 9.706, 9.915], [4.713, 9.292, 14.168], [0.789, 7.879, 10.2], [8.902, 1.745, 8.325], [6.547, 2.64, 9.367], [9.834, 4.478, 6.97], [3.93, 3.47, 10.265], [1.17, 6.148, 16.17], [8.655, 3.37, 10.623], [1.863, 9.152, 7.125], [10.144, 7.732, 7.906], [6.03, 9.548, 5.415], [9.42, 3.087, 6.165], [0.948, 4.583, 7.119], [9.185, 1.55, 6.725], [3.348, 5.159, 8.302], [6.042, 6.46, 10.172], [7.209, 9.273, 7.751], [2.166, 7.961, 6.011], [6.813, 2.902, 15.314], [10.213, 8.67, 9.278], [8.092, 6.907, 13.909], [1.078, 0.036, 7.487], [4.611, 9.432, 7.594], [5.838, 8.989, 8.549], [5.655, 7.423, 8.937], [6.164, 4.737, 13.472], [0.732, 9.444, 18.136], [1.656, 4.298, 23.662], [0.151, 5.983, 14.911], [1.769, 7.619, 16.289], [4.095, 0.789, 23.712], [3.136, 2.908, 15.82], [8.648, 5.991, 18.17], [1.692, 2.551, 21.706], [6.166, 10.45, 17.884], [1.655, 0.798, 23.659], [6.908, 7.792, 23.663], [8.4, 4.203, 19.966], [5.533, 4.292, 22.189], [0.285, 4.295, 22.187], [8.201, 6.041, 23.287], [0.574, 4.327, 19.961], [9.678, 4.254, 18.379], [8.371, 1.081, 16.59], [2.02, 6.049, 19.548], [9.584, 1.163, 13.892], [4.098, 4.291, 23.713], [5.533, 0.79, 22.19], [9.346, 0.794, 23.715], [5.682, 5.932, 18.443], [1.694, 9.543, 21.705], [8.549, 9.42, 17.988], [9.349, 4.293, 23.712], [3.053, 0.781, 19.664], [0.562, 7.639, 19.966], [9.664, 2.546, 21.897], [5.846, 4.232, 20.104], [8.385, 0.94, 19.514], [8.199, 9.541, 23.288], [9.669, 9.546, 21.899], [4.416, 2.541, 21.899], [9.884, 0.591, 18.077], [3.141, 4.358, 19.817], [6.943, 6.044, 21.704], [9.667, 6.043, 21.894], [3.302, 0.892, 16.38], [7.265, 5.949, 19.66], [5.71, 8.084, 19.906], [1.775, 2.526, 19.562], [8.198, 2.543, 23.29], [4.418, 9.54, 21.897], [6.944, 9.537, 21.706], [6.908, 4.295, 23.66], [1.657, 7.792, 23.656], [4.346, 0.878, 18.135], [1.694, 6.04, 21.7], [2.11, 9.582, 16.239], [3.378, 6.234, 17.92], [4.418, 6.041, 21.897], [0.282, 0.796, 22.189], [5.735, 10.044, 15.215], [5.825, 0.78, 20.132], [7.917, 3.26, 17.796], [2.075, 9.449, 19.649], [7.053, 2.517, 19.614], [9.349, 7.791, 23.709], [0.566, 0.753, 19.992], [0.285, 7.792, 22.184], [5.536, 7.79, 22.19], [2.949, 6.04, 23.285], [2.948, 2.542, 23.288], [4.098, 7.79, 23.713], [9.672, 7.754, 18.401], [2.949, 9.539, 23.287], [6.941, 2.541, 21.707], [6.905, 0.792, 23.66], [7.17, 9.69, 19.587], [9.61, 7.624, 16.415], [0.339, 5.449, 13.425], [5.486, 2.577, 18.296], [3.471, 9.328, 17.926], [2.334, 5.052, 15.816], [5.296, 7.785, 13.921], [8.813, 8.859, 10.158], [6.474, 6.565, 13.254], [6.953, 9.557, 16.412], [0.25, 2.48, 18.118], [10.33, 2.811, 14.304], [4.738, 7.621, 18.387], [3.233, 9.161, 14.739], [4.554, 4.361, 16.644], [3.578, 5.495, 16.583], [3.136, 7.722, 19.865], [6.02, 8.096, 17.083], [9.566, 7.668, 14.671], [0.673, 5.761, 17.747], [4.58, 4.238, 18.553], [1.477, 2.561, 14.878], [8.23, 7.814, 19.866]]}, "structure_after_r2SCAN": {"cell_angstrom": [10.5, 10.5, 29.0], "elements": "O O O Si O Si Si Si O O O O O O Si O Si Si O O O O O O Si O Si O O Si Si Si O Si O O O Si Si O O O O O O O O Si O O O Si O Si O O O O O O Si O Si O Si O Si O Si O Si O O O O O O O Hf O O O O O O Hf Hf Hf O Hf O Hf O O Hf O O O O O O O O O O Hf O O Hf O O O O Hf O Hf Hf O O O O Hf O Hf O O Hf O O O Hf Hf O O Hf Hf Hf Hf O Hf Hf O O Hf O Be O O O O O Ti Ti O Ti Ti O O Be O O Ti O Ti O O", "tags": "1010001111111110011110001100010101011111001110111010111000000010011100001121121121221222111112221212112112221122111122222121122111112122222122211111111111111111111111", "positions_angstrom": [[6.504, 7.143, 11.618], [4.009, 0.845, 5.882], [2.884, 2.905, 18.29], [4.506, 9.771, 5.996], [3.148, 3.468, 6.349], [2.521, 4.906, 6.945], [3.409, 4.972, 9.91], [8.082, 2.188, 9.656], [6.956, 10.14, 12.205], [9.803, 5.784, 10.567], [10.257, 4.195, 13.414], [0.175, 0.233, 16.338], [4.608, 5.831, 10.567], [8.262, 9.596, 15.446], [7.949, 2.8, 16.559], [4.399, 2.02, 8.242], [7.486, 9.611, 6.188], [4.966, 2.343, 9.718], [6.206, 2.089, 13.095], [5.012, 1.263, 10.931], [9.317, 3.66, 16.216], [7.993, 0.663, 6.046], [10.472, 0.589, 6.431], [8.596, 8.468, 5.774], [7.615, 9.924, 10.708], [7.259, 5.512, 9.781], [9.773, 7.464, 6.329], [3.448, 8.718, 5.285], [9.188, 4.302, 8.459], [5.712, 0.742, 12.309], [3.411, 1.947, 6.944], [8.724, 4.825, 9.906], [0.634, 7.739, 5.44], [5.845, 3.269, 14.154], [2.069, 1.305, 7.602], [4.563, 10.403, 13.084], [0.786, 6.566, 12.566], [9.622, 10.47, 15.065], [0.745, 6.422, 10.982], [8.24, 0.88, 10.542], [2.666, 6.396, 6.237], [0.243, 10.16, 8.827], [-0.161, 9.21, 14.286], [1.979, 5.454, 10.492], [4.328, 3.028, 14.648], [9.349, 5.873, 6.257], [6.196, 9.723, 9.919], [4.577, 9.374, 14.322], [0.75, 7.876, 10.227], [8.902, 1.745, 8.325], [6.537, 2.632, 9.375], [9.834, 4.478, 6.97], [3.913, 3.468, 10.262], [1.013, 6.318, 16.393], [8.643, 3.376, 10.622], [1.863, 9.152, 7.125], [10.144, 7.732, 7.906], [6.03, 9.548, 5.415], [9.42, 3.087, 6.165], [0.948, 4.583, 7.119], [9.185, 1.55, 6.725], [3.348, 5.159, 8.302], [6.035, 6.479, 10.202], [7.209, 9.273, 7.751], [2.166, 7.961, 6.011], [6.828, 3.046, 15.458], [10.19, 8.676, 9.287], [7.881, 7.027, 14.122], [1.078, 0.036, 7.487], [4.611, 9.432, 7.594], [5.838, 8.989, 8.549], [5.655, 7.423, 8.937], [6.035, 4.803, 13.599], [0.555, 9.56, 18.456], [1.491, 4.412, 23.969], [0.068, 6.238, 15.057], [1.609, 7.79, 16.564], [3.93, 0.903, 24.019], [3.058, 3.03, 16.108], [8.487, 6.1, 18.484], [1.526, 2.665, 22.012], [6.018, 10.582, 18.152], [1.49, 0.912, 23.965], [6.743, 7.906, 23.97], [8.253, 4.286, 20.242], [5.368, 4.406, 22.496], [0.119, 4.409, 22.494], [8.036, 6.155, 23.594], [0.411, 4.462, 20.23], [9.528, 4.366, 18.604], [8.307, 1.259, 16.895], [1.834, 6.168, 19.843], [9.433, 1.344, 14.25], [3.933, 4.405, 24.02], [5.367, 0.904, 22.497], [9.18, 0.908, 24.021], [5.494, 6.055, 18.812], [1.528, 9.657, 22.011], [8.373, 9.53, 18.277], [9.183, 4.407, 24.019], [2.875, 0.905, 19.986], [0.385, 7.737, 20.262], [9.499, 2.66, 22.204], [5.688, 4.329, 20.415], [8.217, 1.044, 19.807], [8.034, 9.655, 23.595], [9.504, 9.66, 22.206], [4.251, 2.655, 22.206], [9.72, 0.692, 18.371], [2.985, 4.494, 20.14], [6.778, 6.157, 22.01], [9.502, 6.157, 22.2], [3.225, 1.029, 16.693], [7.125, 6.031, 19.969], [5.515, 8.248, 20.222], [1.599, 2.64, 19.867], [8.033, 2.657, 23.596], [4.252, 9.654, 22.203], [6.779, 9.651, 22.012], [6.742, 4.409, 23.966], [1.492, 7.906, 23.963], [4.202, 1.001, 18.484], [1.528, 6.154, 22.007], [2.041, 9.722, 16.513], [3.18, 6.372, 18.225], [4.253, 6.155, 22.203], [0.116, 0.91, 22.496], [5.595, 10.049, 15.43], [5.652, 0.888, 20.425], [7.713, 3.411, 18.064], [1.9, 9.571, 19.956], [6.914, 2.634, 19.906], [9.184, 7.905, 24.016], [0.399, 0.863, 20.314], [0.119, 7.906, 22.491], [5.371, 7.904, 22.496], [2.783, 6.154, 23.592], [2.782, 2.656, 23.595], [3.932, 7.904, 24.02], [9.498, 7.871, 18.676], [2.784, 9.653, 23.594], [6.776, 2.655, 22.013], [6.739, 0.906, 23.966], [7.001, 9.797, 19.88], [9.404, 7.69, 16.697], [0.285, 5.611, 13.59], [5.325, 2.696, 18.605], [3.309, 9.457, 18.249], [2.181, 5.208, 16.084], [5.106, 7.854, 14.014], [8.782, 8.883, 10.169], [6.307, 6.635, 13.35], [6.75, 9.633, 16.705], [0.09, 2.57, 18.438], [10.229, 2.98, 14.64], [4.542, 7.73, 18.728], [3.1, 9.337, 14.949], [4.392, 4.506, 16.974], [3.395, 5.622, 16.9], [2.959, 7.835, 20.189], [5.814, 8.196, 17.404], [9.311, 7.808, 14.944], [0.5, 5.892, 17.97], [4.405, 4.347, 18.878], [1.388, 2.695, 15.182], [8.05, 7.924, 20.154]]}, "run_times": ["melt and quench of 2 cells with the learned potential PET-MAD, 64 runs (166 atoms): 2,324 to 5,666 s each on 4 vCPUs (AMD EPYC, Intel Xeon).", "r²SCAN relaxation, 128 runs (166 atoms): 115 to 806 s each on 16 vCPUs (AMD EPYC, Intel Xeon).", "HSE06 single point, 4 runs (166 atoms): 637 to 804 s each on 16 vCPUs (AMD EPYC, Intel Xeon)."]}